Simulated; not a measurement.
{"formula": "FeNi5", "space_group": "Cmmm", "property": "magnetic moments under pressure", "method": {"name": "r²SCAN, from cells of slightly less and more volume with the shape and atoms relaxed, at 0 K", "program": "dft", "known_error": "In our tests of r²SCAN on three strongly magnetic metals, the net moment's fall with pressure was within 12% of the measured one in two of them, but three times too small in YFe₂, and in 29 crystals whose d ln m/d ln V was 1 or more, another meta-GGA found no magnetic order in half, and typically differed by a factor of two in the rest."}, "notes": ["The remaining notes are on the crystal's structure and ground state.", "r²SCAN puts the magnetic metals Cr, Fe and Co too low in energy beside many of their compounds, so one that has been made can seem unstable, most of all where that element is among its competing phases.", "r²SCAN can give a metal moments that are too large, or that the real one lacks, and can choose the wrong order."], "structure": {"cell": {"a": 3.505, "b": 10.454, "c": 3.514}, "sites": [["Fe", "2a", 0, 0, 0], ["Ni", "2c", 0.5, 0, 0.5], ["Ni", "4i", 0, 0.335, 0], ["Ni", "4j", 0, 0.1676, 0.5]], "relaxed_in": "r²SCAN", "starting_structure": "a calculated one from the Alexandria database"}, "values": {"log_moment_slope_with_log_volume": 0.52, "hydrostatic_bulk_modulus_GPa": 214}, "ground_state": {"method": "r²SCAN", "program": "dft", "energy_above_hull_meV_per_atom": 3, "magnetic_order": "ferromagnetic"}, "notes_on_the_results": {"notes": ["With 2% less and more volume (steps of 0.02 in ln V), and the shape and atoms relaxed, in the same magnetic order, the pressure changes by +4.47 and −4.07 GPa, which is a bulk modulus of 214 GPa. Each 1% of volume changes a by 0.33%, b by 0.32% and c by 0.34%.", "The integral of the spin density's size, which is 1.31 μB per atom, changes by −1.08% when squeezed and by +1.01% when stretched, so d ln m/d ln V is 0.52. The net moment changes by −0.053 and +0.047 μB per formula unit."]}, "run_times": {"this_property": ["r²SCAN relaxation in a fixed cell, 6 runs (6 atoms, 1,344 k-points, spin-polarised): from 17 s (1 step) to 28 s (3 steps) on 16 vCPUs (AMD EPYC), summing to 2.0 min."]}}